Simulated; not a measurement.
{"title": "A matched pair for the selective deposition of HfO₂: HfCp₂Me₂, with SiMe₂(NMe₂)₂ as the inhibitor, on Ru(0001) and on HfO₂", "precursor": "HfCp₂Me₂ [bis(cyclopentadienyl)dimethylhafnium]", "inhibitor": "SiMe₂(NMe₂)₂ [bis(dimethylamino)dimethylsilane]", "co-reactant": "H₂O [water]", "series": ["Selective deposition: each precursor, after SiMe₂(NMe₂)₂ [bis(dimethylamino)dimethylsilane], on two surfaces. The first is bare Ru(0001), and the second is amorphous HfO₂ with 6.7 OH per nm²", "Selective deposition: HfCp₂Me₂ [bis(cyclopentadienyl)dimethylhafnium], after each inhibitor, on two surfaces. The first is bare Ru(0001), and the second is amorphous HfO₂ with 6.7 OH per nm²"], "method": "Plane-wave PAW DFT, on periodic slabs. Learned potentials quenched any glass and proposed the poses and paths, and r²SCAN+rVV10 refined the lowest, so it gives the structures, bond lengths and charges. The other functionals' energies are single points on those structures, with hybrids only where the slab has a gap. A lower pose or path may exist, and only a few sorts of first reaction were searched. On a layer those were up to three sorts at what is left of the surface, and one attack on the inhibitor.", "known_errors": "Such calculations failed our test of whether they predict a measured selectivity. A kinetic rule, which we fixed beforehand, turned their energies into a call of growth on one surface, on the other, or with no selectivity. It was right for 22 of 50 published cases (44%), where always saying “no selectivity” is right for 25. Of the 25 selective cases it got 6 and had 3 backwards, and it called 9 of the other 25 selective. Where all the functionals agreed it was right for 19 of 38. On 24 further cases it got 11, as does that same guess. This tests the slabs, the energies and that rule together, and says nothing of any one energy's accuracy. The simpler comparisons of rates that are given here weren't tested themselves, and neither they nor the methods' agreement should be read as a forecast of whether or where a film grows. Each surface is one small, ideal patch, which is taken to stay as it is. A rate is that of the most reactive site that was found, however scarce, so a face with few such sites can seem as reactive as one with many. Steps, grain boundaries, dirt, later reactions, the precursor's decomposition in the gas and the growth of nuclei are left out, so a ratio of first steps' rates isn't a film's selectivity. This method's transition states missed our check against measurements: r²SCAN+rVV10 put 18 of 19, mostly of small molecules on silicon and metals, lower against the gas than experiments do, and was off by 0.38 eV on average (76% of their mean size, or 3.7 decades in a rate at 250 °C), and rev-vdW-DF2 by 0.30 eV (59%). A second check judged r²SCAN+rVV10's mean errors by pass marks that we fixed beforehand. Its measurements are mostly of small molecules, and its desorptions mostly of weakly bound ones, near 200 K. The 55 free-energy barriers to desorption from metals were 22% off, mostly too high, which passes, but is no better than guessing one value for all (rev-vdW-DF2 was 30% off, mostly too low, and misses). Without Au and Ag r²SCAN+rVV10's error is 32%, which would miss. The 31 on bare oxides and graphite were 18% off, which passes (rev-vdW-DF2 was 29% off, and misses). The 20 prefactors of desorption were 1.5 decades off, mostly too high, which only just passes, but is no better than guessing one value for all. The 16 free-energy barriers to a first reaction on metals were 26% off, mostly too low, which misses (rev-vdW-DF2 was 26% off, mostly too low, and misses). The 14 free-energy barriers to a layer's decomposition on metals were 51% off, mostly too high, which misses, and is no better than guessing one value for all (rev-vdW-DF2 was 50% off, and misses). The worst was four times too high, in a perfect layer that left its fragments no free site, and 3 more layers gave no value. The 10 chances that a precursor reacts at a collision were 4.2 decades off, too high in 8, which misses, and is no better than guessing one value for all (rev-vdW-DF2 was 4.0 decades off, too high in 8, and misses). About half of those references are our estimates from the dose that saturates a face, whereas the calculation is for its best site. The 12 chances that H₂ or CH₄ reacts at a collision with a metal were 1.6 decades off, too high in 12, which passes (rev-vdW-DF2 was 1.0 decades off, too high in 10, and passes). The 43 full layers' densities were 27% off, which misses. On metals the outcome was right for 42 of 43 molecules that react on heating, and 18 of 27 that leave whole, which misses. Another 5 of its slowest cases hadn't ended. No rate was checked for a precursor of Mo, Ru or Hf, on a native oxide, or for any precursor on a layer.", "definitions": "Energies are electronic ones, in eV, with no zero-point term. A binding energy, a top and a reaction energy count from the surface and the molecule apart, and are negative where they lie lower. A reaction's top is its highest saddle, or what stands in for one, and its products may lie higher still. Its barrier is that top above the whole molecule's bound state, as it's given. No barrier was searched between that state and the gas or a path's start, so the desorption barrier is taken as the binding's size. A reaction's values are those of the site where its path was followed, and its product may lie lower at another. A table of the fastest reaction's rates takes each method's own fastest at each temperature. But on a layer each reaction's way in from the gas was followed too, and gives the top where it's the harder step. A layer's loss counts from the intact layer, with any co-reactant apart. It's that of one of the better-held molecules, so a weaker one may go sooner, and the last ones later. A method that has no value for it is given r²SCAN+rVV10's in the fates. Those and the uptakes are a freshly dosed layer's, before any co-reactant. A star marks what is bound to the surface, and ·H a molecule or ligand that has taken up a hydrogen.", "rates": {"about": "Rates are by transition-state theory, from each named method's energies on r²SCAN+rVV10's structures, with a value for each temperature. The spread is the range of the methods' logarithms. rev-vdW-DF2 and optB88-vdW are close kin, so their agreement shows little. Gases are ideal, with their translation, rigid rotation, symmetry number and spin. Calculated vibrations are r²SCAN+rVV10's harmonic ones, of the whole molecule and of the surface's light atoms that it engages. A small imaginary one counts as real, and any under 50 cm⁻¹ is raised to that. Estimated vibrations come from a rule of ours, which turns a gas's rigid motions into soft vibrations and is fitted to calculated ones, so their prefactors are only typical ones. On 919 calculated states, most of them outside that fit, it misses the free energy's thermal part by 12% on average (about 13-fold in a rate at 280 °C), and by far more with bulky ligands, so it's shifted to match a like calculated state where there is one. For a bulky precursor that is bonded or reacting on an insulator's layer, that shift instead comes from fits of ours to how tightly its structure is held, made on about 4,000 calculated states. With each face left out in turn, they miss those states' thermal part by 5% on average (about threefold in a rate at 250 °C). They're less sure in the most crowded states, and at a top that is no saddle. On a conductor's layer the same fits are used, and are less sure, since they were made on insulators. They're corrected there by half of their mean miss on the clean face, for that precursor or else for others. Every site is taken to cover 0.2 nm², to match the calculated one, to ignore its neighbours and to trap each molecule that strikes it while it's empty. Desorption follows from that by detailed balance. “At once” marks a constant over kT/h, about 10¹³ s⁻¹, where this theory fails and no spread is given. A reaction's rate is how fast an unreacted site is converted for good, if that were its only reaction. A product can fall back until its by-product leaves, or until a further step uses it up, which is assumed to take a second. Only the time that a site spends unreacted is counted, so a rate can exceed that step's. A layer's group that leaves as a molecule counts as lost only once it's in the gas. An H atom that splits off an arriving molecule on a metal is assumed not to return. The rate includes the wait for a molecule, so it can't exceed the collisions, and methods that all reach that limit may still differ on the barrier. Tunnelling, other conformers and a weakly bound molecule's free gliding are left out, so the spread isn't the whole error. These are single steps on an ideal face, and not rates of growth.", "celsius": [150, 250, 350], "pressures_Pa": {"precursor": 10, "inhibitor": 100, "co-reactant": 100}}, "surfaces": {"Ru(0001)": {"is": "bare Ru(0001)", "work_function_eV": {"r²SCAN+rVV10": 5.15}}, "HfO₂": {"is": "amorphous HfO₂ with 6.7 OH per nm²", "note": "This is one patch of 1.2 nm² of one glass, whose sites differ from each other and from other patches'.", "slab's_band_edges_from_the_vacuum_eV": {"r²SCAN+rVV10": {"highest_filled": -5.69, "lowest_empty": -1.4}, "HSE06-D3(BJ)": {"highest_filled": -6.39, "lowest_empty": -1.07}}}}, "inhibitor_on_the_clean_surfaces": {"Ru(0001)": {"whole_molecule": {"shortest_distances_Å": {"its N to the face's Ru": 2.3}, "its_most_stretched_bond": "Si–N, by 4%", "bader_charge_of_the_bound_molecule_e": 0.05, "binding_energy_eV": {"r²SCAN+rVV10": -2.08, "rev-vdW-DF2": -1.63, "optB88-vdW": -1.66, "spread": "0.45 eV (22%)"}, "vibrations": "calculated", "desorption": {"log10_prefactor_per_second_at_250_C": 20.5, "log10_rate_constant_per_second": {"r²SCAN+rVV10": [-3.6, 1.0], "rev-vdW-DF2": [1.7, 7.8], "optB88-vdW": [1.4, 5.0, 7.5]}}}, "fastest_reaction_by_r²SCAN+rVV10_at_250_C": {"equation": "SiMe₂(NMe₂)₂ → C₆H₁₇N₂Si* + H*, by C–H scission", "doubts": ["Some of these results are doubtful; see the notes after them."], "sort": "scission of one of its C–H bonds", "lengths_at_its_top_Å": {"C–H, parting": 1.42}, "bader_charge_of_the_gas's_atoms_at_its_end_e": -0.55, "barrier_eV": {"r²SCAN+rVV10": 0.23, "rev-vdW-DF2": 0.26, "optB88-vdW": 0.39, "spread": "0.16 eV (70%)"}, "top_eV": {"r²SCAN+rVV10": -1.84, "rev-vdW-DF2": -1.37, "optB88-vdW": -1.27, "spread": "0.57 eV (31%)"}, "reaction_energy_eV": {"r²SCAN+rVV10": -2.75, "rev-vdW-DF2": -2.23, "optB88-vdW": -2.15, "spread": "0.60 eV (22%)"}, "vibrations": "calculated", "log10_prefactor_per_second_at_250_C": 12.3, "notes_on_the_results": {"doubts": ["Its reaction energy is that of a lower form of the product, to which no way was calculated."]}}, "log10_rate_of_the_fastest_reaction_per_site_per_second": {"r²SCAN+rVV10": [5.2], "rev-vdW-DF2": [5.2], "optB88-vdW": [5.2]}, "other_reactions": [{"equation": "SiMe₂(NMe₂)₂ → SiMe₂(NMe₂)* + NMe₂*", "r²SCAN+rVV10": {"reaction_energy_eV": -2.41}, "notes_on_the_results": {"doubts": ["At 250 °C its product mostly falls back."]}}]}, "HfO₂": {"whole_molecule": {"shortest_distances_Å": {"its N to the face's Hf": 2.64}, "its_most_stretched_bond": "Si–N, by 5%", "bader_charge_of_the_bound_molecule_e": 0.03, "binding_energy_eV": {"r²SCAN+rVV10": -1.23, "rev-vdW-DF2": -0.95, "optB88-vdW": -1.27, "HSE06-D3(BJ)": -1.35, "ωB97M-V": -1.39, "spread": "0.44 eV (36%)"}, "vibrations": "calculated", "desorption": {"log10_prefactor_per_second_at_250_C": 19.9, "log10_rate_constant_per_second": {"r²SCAN+rVV10": [6.8, 9.3, 11.0], "rev-vdW-DF2": [10.1, 12.0, "at once"], "optB88-vdW": [6.4, 9.0, 10.7], "HSE06-D3(BJ)": [8.1, 10.0], "ωB97M-V": [5.0, 7.8, 9.7]}}}, "fastest_reaction_by_r²SCAN+rVV10_at_250_C": {"equation": "O–H* + SiMe₂(NMe₂)₂ → O–SiMe₂(NMe₂)* + HNMe₂", "sort": "exchange of its NMe₂ with the face's O–H", "lengths_at_its_top_Å": {"O–H, parting": 1.02, "H–N, forming": 1.61, "Si–O, forming": 2.42}, "barrier_eV": {"r²SCAN+rVV10": 0.66, "rev-vdW-DF2": 0.56, "optB88-vdW": 0.65, "HSE06-D3(BJ)": 0.81, "ωB97M-V": 0.82, "spread": "0.26 eV (39%)"}, "top_eV": {"r²SCAN+rVV10": -0.57, "rev-vdW-DF2": -0.39, "optB88-vdW": -0.61, "HSE06-D3(BJ)": -0.54, "ωB97M-V": -0.57, "spread": "0.22 eV (39%)"}, "reaction_energy_with_the_by_product_in_the_gas_eV": {"r²SCAN+rVV10": -1.39, "rev-vdW-DF2": -1.27, "optB88-vdW": -1.4, "HSE06-D3(BJ)": -1.47, "ωB97M-V": -1.35, "spread": "0.20 eV (14%)"}, "desorption_barrier_of_the_by_product_eV": {"r²SCAN+rVV10": 0.76, "rev-vdW-DF2": 0.74, "optB88-vdW": 0.87, "HSE06-D3(BJ)": 0.85, "ωB97M-V": 0.75, "spread": "0.13 eV (17%)"}, "vibrations": "calculated", "log10_prefactor_per_second_at_250_C": 11.0}, "log10_rate_of_the_fastest_reaction_per_site_per_second": {"r²SCAN+rVV10": [1.9, 0.8, 0.1], "rev-vdW-DF2": [-0.2, -0.9, -1.3], "optB88-vdW": [2.4, 1.2, 0.4], "HSE06-D3(BJ)": [1.3, 0.6, -0.1], "ωB97M-V": [1.3, 0.8, 0.0], "spread": [2.6, 1.7]}, "other_reactions": [{"equation": "SiMe₂(NMe₂)₂ → SiMe₂(NMe₂)* + NMe₂*", "doubts": ["Some of these results are doubtful; see the notes after them."], "r²SCAN+rVV10": {"reaction_energy_eV": -0.83}, "notes_on_the_results": {"doubts": ["At 250 °C its product mostly falls back.", "Its reaction energy is that of a lower form of the product, to which no way was calculated."]}}]}}, "inhibitor_layers": {"Ru(0001)": {"form": "a layer of SiC₆H₁₇N₂ from SiMe₂(NMe₂)₂, held by C–Ru and N–Ru bonds (SiMe₂(NMe₂)₂ → SiC₆H₁₇N₂* + ½ H₂)", "molecules_in_the_cell": 3, "molecules_per_nm2": 1.9, "height_Å": 5.5, "bonds_to_the_face": {"C–Ru": {"for_each_molecule": 1.7, "mean_Å": 2.22}, "N–Ru": {"for_each_molecule": 1.3, "mean_Å": 2.29}}, "share_of_the_face_hidden_from_above": 0.93, "widest_opening_from_above_Å": 1.3, "widest_opening_with_one_missing_Å": 5.4, "energy_of_adding_the_first_eV": {"r²SCAN+rVV10": -2.2, "rev-vdW-DF2": -1.79, "optB88-vdW": -1.77, "spread": "0.43 eV (20%)"}, "loss_by_heat": {"equation": "C₆H₁₇N₂Si* → CH₂* + C₅H₁₅N₂Si*", "doubts": ["Only the scission of one of each molecule's Si–C bonds was searched. Its other bonds may part far sooner.", "Some of these results are doubtful; see the notes after them."], "top_eV": {"r²SCAN+rVV10": 0.22, "rev-vdW-DF2": 0.22, "optB88-vdW": 0.38, "spread": "0.16 eV (73%)"}, "reaction_energy_eV": {"r²SCAN+rVV10": -0.59, "rev-vdW-DF2": -0.53, "optB88-vdW": -0.32, "spread": "0.27 eV (46%)"}, "vibrations": "calculated and estimated", "log10_rate_of_crossing_its_top_per_molecule_per_second": {"r²SCAN+rVV10": [10.8, 11.1, 11.4], "rev-vdW-DF2": [10.8, 11.2, 11.4], "optB88-vdW": [8.9, 9.6, 10.1], "spread": [1.9, 1.6, 1.3]}, "notes_on_the_results": {"doubts": ["By r²SCAN+rVV10 at 250 °C its product mostly falls back, so its rate of crossing is an upper limit on its decomposing by this path.", "In C₆H₁₇N₂Si* → CH₂* + C₅H₁₅N₂Si* nothing was followed to the gas. Its products were reached by no joined path, and may still lie far above their lowest places. So the molecule may decompose nearly as fast as it crosses that top.", "Its reaction energy is that of a lower form of the product, to which no way was calculated."]}}, "loss_by_H₂O": {"equation": "C₆H₁₇N₂Si* + H₂O → SiMe₂(NMe₂)₂ + OH*", "doubts": ["Some of these results are doubtful; see the notes after them."], "top_eV": {"r²SCAN+rVV10": 0.38, "rev-vdW-DF2": 0.51, "optB88-vdW": 0.49, "spread": "0.13 eV (34%)"}, "reaction_energy_with_the_by_product_in_the_gas_eV": {"r²SCAN+rVV10": 0.78, "rev-vdW-DF2": 0.56, "optB88-vdW": 0.63, "spread": "0.22 eV (28%)"}, "vibrations": "calculated", "log10_rate_per_molecule_per_second": {"r²SCAN+rVV10": [-1.4, -0.7, -0.3], "rev-vdW-DF2": [-3.0, -2.0, -1.3], "optB88-vdW": [-2.7, -1.8, -1.1], "spread": [1.6, 1.3, 1.0]}, "notes_on_the_results": {"doubts": ["The layer is crowded, in that its weakest molecule gains 1.4 eV less than a lone one in r²SCAN+rVV10. Any one molecule's loss can relieve that, so a fast loss may only thin the layer."]}}}, "HfO₂": {"form": "a layer of SiC₄H₁₂N from SiMe₂(NMe₂)₂, held by Si–O bonds, in place of some of the face's H (SiMe₂(NMe₂)₂ + H* → SiC₄H₁₂N* + C₂H₇N)", "molecules_in_the_cell": 2, "molecules_per_nm2": 1.7, "height_Å": 3.8, "bonds_to_the_face": {"Si–O": {"for_each_molecule": 1.0, "mean_Å": 1.63}}, "hydrogen_bonds": {"the face's O–H to its N": {"for_each_molecule": 1.0, "mean_Å": 1.73}}, "share_of_the_face_hidden_from_above": 0.65, "widest_opening_from_above_Å": 3.9, "widest_opening_with_one_missing_Å": 8.4, "face's_protons_left_in_the_cell": {"O–H": 6}, "energy_of_adding_the_first_eV": {"r²SCAN+rVV10": -1.39, "rev-vdW-DF2": -1.26, "optB88-vdW": -1.4, "HSE06-D3(BJ)": -1.47, "ωB97M-V": -1.35, "spread": "0.21 eV (15%)"}, "loss_by_heat": {"equation": "C₄H₁₂NOSi* + H* → C₄H₁₃NOSi", "top_eV": {"r²SCAN+rVV10": 1.0, "rev-vdW-DF2": 1.06, "optB88-vdW": 1.05, "HSE06-D3(BJ)": 1.04, "ωB97M-V": 0.95, "spread": "0.11 eV (11%)"}, "note": "In r²SCAN+rVV10 its top is crossed far faster than this, and the rate is set by the escape of what leaves.", "reaction_energy_with_the_by_product_adsorbed_eV": {"r²SCAN+rVV10": 0.96, "rev-vdW-DF2": 1.02, "optB88-vdW": 0.99, "HSE06-D3(BJ)": 0.99, "ωB97M-V": 0.86, "spread": "0.16 eV (17%)"}, "reaction_energy_with_the_by_product_in_the_gas_eV": {"r²SCAN+rVV10": 2.64, "optB88-vdW": 2.71, "HSE06-D3(BJ)": 2.67, "ωB97M-V": 2.68}, "vibrations": "calculated", "log10_rate_per_molecule_per_second": {"r²SCAN+rVV10": [-11.4, -5.6, -1.7], "rev-vdW-DF2": [-9.0, -3.6, 0.0], "optB88-vdW": [-12.2, -6.2, -2.2], "HSE06-D3(BJ)": [-11.7, -5.9, -1.9], "ωB97M-V": [-11.9, -6.0, -2.0], "spread": [3.2, 2.6, 2.2]}}, "loss_by_H₂O": {"equation": "C₄H₁₂NOSi* + H₂O → C₄H₁₃NOSi + OH*", "top_eV": {"r²SCAN+rVV10": -0.08, "rev-vdW-DF2": -0.01, "optB88-vdW": -0.1, "HSE06-D3(BJ)": 0.02, "ωB97M-V": -0.02, "spread": "0.12 eV"}, "note": "In r²SCAN+rVV10 its top is crossed far faster than this, and the rate is set by the escape of what leaves.", "reaction_energy_with_the_by_product_adsorbed_eV": {"r²SCAN+rVV10": -0.1, "rev-vdW-DF2": -0.01, "optB88-vdW": -0.12, "HSE06-D3(BJ)": -0.01, "ωB97M-V": -0.11, "spread": "0.11 eV (110%)"}, "reaction_energy_with_the_by_product_in_the_gas_eV": {"r²SCAN+rVV10": 0.99, "rev-vdW-DF2": 0.94, "optB88-vdW": 1.13, "HSE06-D3(BJ)": 1.14, "ωB97M-V": 1.01, "spread": "0.20 eV (20%)"}, "vibrations": "calculated", "log10_rate_per_molecule_per_second": {"r²SCAN+rVV10": [-3.0, -0.9, 0.6], "rev-vdW-DF2": [-2.5, -0.4, 0.9], "optB88-vdW": [-4.8, -2.3, -0.6], "HSE06-D3(BJ)": [-4.9, -2.4, -0.7], "ωB97M-V": [-3.3, -1.1, 0.4], "spread": [2.4, 2.0, 1.6]}}}}, "precursor_on_a_full_layer": {"Ru(0001)": {"note": "These take the layer as given, though r²SCAN+rVV10 doesn't show it to stay at 150 or 250 or 350 °C.", "cell": "1.57 nm², with 178 atoms in the slab and its layer, 2×2 k-points and a cutoff of 510 eV", "not_searched": ["The clean face's reaction HfCp₂Me₂ → Hf(C₅H₅)₂Me* + Me* wasn't searched here.", "The products of scission of its Hf–C₅H₅ bond didn't keep their bonds as DFT relaxed them."], "whole_molecule": {"shortest_distances_Å": {"its H to an inhibitor's H": 2.19}, "height_of_its_Hf_above_the_undisturbed_layer's_highest_heavy_atom_Å": 2.3, "bader_charge_of_the_bound_molecule_e": 0.0, "binding_energy_eV": {"r²SCAN+rVV10": -0.68, "rev-vdW-DF2": -0.57, "optB88-vdW": -0.81, "spread": "0.24 eV (35%)"}, "vibrations": "estimated", "desorption": {"log10_prefactor_per_second_at_250_C": 17.8, "log10_rate_constant_per_second": {"r²SCAN+rVV10": [11.0, 12.3, "at once"], "rev-vdW-DF2": [12.3, "at once", "at once"], "optB88-vdW": [9.5, 11.1, 12.1], "spread": [2.8, null, null]}}}, "fastest_reaction_by_r²SCAN+rVV10_at_250_C": {"equation": "HfCp₂Me₂ → C₁₂H₁₅Hf* + H*, by C–H scission", "doubts": ["Some of these results are doubtful; see the notes after them."], "sort": "scission of one of its C–H bonds", "lengths_at_its_top_Å": {"C–H, parting": 1.55}, "barrier_eV": {"r²SCAN+rVV10": 1.36, "rev-vdW-DF2": 1.66, "optB88-vdW": 1.94, "spread": "0.58 eV (43%)"}, "top_eV": {"r²SCAN+rVV10": 0.68, "rev-vdW-DF2": 1.09, "optB88-vdW": 1.13, "spread": "0.45 eV (66%)"}, "reaction_energy_eV": {"r²SCAN+rVV10": -0.16, "rev-vdW-DF2": 0.32, "optB88-vdW": 0.33, "spread": "0.49 eV (306%)"}, "vibrations": "estimated", "log10_prefactor_per_second_at_250_C": 10.4, "notes_on_the_results": {"doubts": ["By r²SCAN+rVV10 at 250 °C its H could return within a second, so its rate holds only if that H is carried off.", "Its saddle wasn't followed down to the reactants and the products.", "The search moved inhibitors by up to 3.8 Å across the face, and the energies include that. No barrier to those moves was calculated, so the layer may block more than this shows."]}}, "log10_rate_of_the_fastest_reaction_per_site_per_second": {"r²SCAN+rVV10": [-10.7, -9.4, -8.4], "rev-vdW-DF2": [-15.6, -13.3, -11.7], "optB88-vdW": [-16.1, -13.7, -12.1], "spread": [5.4, 4.3, 3.7]}, "other_reactions": [{"equation": "[C₆H₁₇N₂Si]* + HfCp₂Me₂ → Me* + [C₆H₁₇N₂Si]Hf(C₅H₅)₂Me*, where the inhibitor's group is in square brackets", "doubts": ["Some of these results are doubtful; see the notes after them."], "r²SCAN+rVV10": {"reaction_energy_eV": 0.25}, "notes_on_the_results": {"doubts": ["Its saddle wasn't followed down to the reactants and the products."]}}]}, "HfO₂": {"not_searched": ["The clean face's reaction HfCp₂Me₂ → Hf(C₅H₅)₂Me* + Me* wasn't searched here."], "whole_molecule": {"shortest_distances_Å": {"its C to an inhibitor's H": 2.55}, "height_of_its_Hf_above_the_undisturbed_layer's_highest_heavy_atom_Å": 1.4, "bader_charge_of_the_bound_molecule_e": 0.0, "binding_energy_eV": {"r²SCAN+rVV10": -0.62, "rev-vdW-DF2": -0.52, "optB88-vdW": -0.82, "HSE06-D3(BJ)": -0.74, "ωB97M-V": -0.76, "spread": "0.30 eV (48%)"}, "vibrations": "estimated", "desorption": {"log10_prefactor_per_second_at_250_C": 17.8, "log10_rate_constant_per_second": {"r²SCAN+rVV10": [11.8, 12.9, "at once"], "rev-vdW-DF2": [12.9, "at once", "at once"], "optB88-vdW": [9.4, 11.0, 12.1], "HSE06-D3(BJ)": [10.3, 11.8, 12.7], "ωB97M-V": [10.1, 11.6, 12.6], "spread": [3.5, null, null]}}}, "fastest_reaction_by_r²SCAN+rVV10_at_250_C": {"equation": "O–H* + HfCp₂Me₂ → O–Hf(C₅H₅)₂Me* + CH₄", "doubts": ["Some of these results are doubtful; see the notes after them."], "sort": "exchange of its Me with the face's O–H", "lengths_at_its_top_Å": {"O–H, parting": 1.04, "Hf–C, parting": 2.65, "H–C, forming": 1.57, "Hf–O, forming": 2.24}, "barrier_eV": {"r²SCAN+rVV10": 2.08, "rev-vdW-DF2": 2.15, "optB88-vdW": 2.03, "ωB97M-V": 2.06}, "top_eV": {"r²SCAN+rVV10": 1.46, "rev-vdW-DF2": 1.63, "optB88-vdW": 1.21, "HSE06-D3(BJ)": 1.36, "ωB97M-V": 1.31, "spread": "0.42 eV (29%)"}, "vibrations": "estimated", "log10_prefactor_per_second_at_250_C": 10.8, "notes_on_the_results": {"doubts": ["Other bonds changed too, or an inhibitor was pushed up, and the energies include that."]}}, "log10_rate_of_the_fastest_reaction_per_site_per_second": {"r²SCAN+rVV10": [-21.8, -18.2, -15.8], "rev-vdW-DF2": [-23.8, -19.8, -17.1], "optB88-vdW": [-18.7, -15.8, -13.7], "HSE06-D3(BJ)": [-20.6, -17.3, -15.0], "ωB97M-V": [-19.9, -16.7, -14.5], "spread": [5.1, 4.0, 3.4]}}}, "precursor_on_a_layer_with_one_molecule_missing": {"Ru(0001)": {"note": "These take the layer as given, though r²SCAN+rVV10 doesn't show it to stay at 150 or 250 or 350 °C.", "cell": "1.57 nm², with 152 atoms in the slab and its layer, 2×2 k-points and a cutoff of 510 eV", "not_searched": ["The clean face's reaction HfCp₂Me₂ → Hf(C₅H₅)₂Me* + Me* wasn't searched here."], "whole_molecule": {"shortest_distances_Å": {"its C to the face's Ru": 2.19}, "height_of_its_Hf_above_the_undisturbed_layer's_highest_heavy_atom_Å": -0.5, "bader_charge_of_the_bound_molecule_e": -0.47, "binding_energy_eV": {"r²SCAN+rVV10": -1.52, "rev-vdW-DF2": -1.24, "optB88-vdW": -1.22, "spread": "0.30 eV (20%)"}, "vibrations": "estimated", "desorption": {"log10_prefactor_per_second_at_250_C": 18.9, "log10_rate_constant_per_second": {"r²SCAN+rVV10": [1.3, 4.6, 6.9], "rev-vdW-DF2": [4.6, 7.4, 9.2], "optB88-vdW": [4.9, 7.6, 9.4], "spread": [3.6, 3.0, 2.5]}}}, "fastest_reaction_by_r²SCAN+rVV10_at_250_C": {"equation": "HfCp₂Me₂ → C₁₂H₁₅Hf* + H*, by C–H scission", "doubts": ["Some of these results are doubtful; see the notes after them."], "sort": "scission of one of its C–H bonds", "lengths_at_its_top_Å": {"C–H, parting": 1.45}, "barrier_eV": {"r²SCAN+rVV10": 0.5, "rev-vdW-DF2": 0.54, "optB88-vdW": 0.44, "spread": "0.10 eV (20%)"}, "top_eV": {"r²SCAN+rVV10": -1.02, "rev-vdW-DF2": -0.7, "optB88-vdW": -0.78, "spread": "0.32 eV (31%)"}, "reaction_energy_eV": {"r²SCAN+rVV10": -1.87, "rev-vdW-DF2": -1.47, "optB88-vdW": -1.55, "spread": "0.40 eV (21%)"}, "vibrations": "estimated", "log10_prefactor_per_second_at_250_C": 13.1, "notes_on_the_results": {"doubts": ["By r²SCAN+rVV10 at 250 °C its H could return within a second, so its rate holds only if that H is carried off."]}}, "log10_rate_of_the_fastest_reaction_per_site_per_second": {"rev-vdW-DF2": [3.9], "optB88-vdW": [4.0]}, "other_reactions": [{"equation": "HfCp₂Me₂ → Hf(C₅H₅)Me₂* + C₅H₅*", "doubts": ["Some of these results are doubtful; see the notes after them."], "r²SCAN+rVV10": {"reaction_energy_eV": -0.54}, "notes_on_the_results": {"doubts": ["At 250 °C its product mostly falls back.", "Its saddle wasn't followed down to the reactants and the products.", "Its product has a C₅H₅ with no bond to the face or the layer. Whether that would stay wasn't calculated."]}}]}}, "comparison": {"about": "These are calculated steps on ideal slabs, and no forecast of whether or where a film grows, even where the methods agree. A rule that we built on such steps called 22 of 50 published cases of selective deposition rightly (44%), where always saying “no selectivity” gets 25. What follows comes from the same states as the rates above. The precursor's uptake is how often an empty site gains it for at least a second. Where the bound molecule stays that long, every collision is assumed to count, less any that a calculated saddle before that state turns back. Otherwise it's the collisions times the chance of its likeliest reaction that leaves its central atom there. It has a range where a product can fall back or carry that atom off, or where the whole molecule, if it ignored its neighbours, would fill most sites but leaves within a second, as the further step that uses that state up takes a second or no time. Where r²SCAN+rVV10 has a by-product leave within that second, its calculated exit is the further step, and gives no range. By our own criterion the inhibitor stays where a lone molecule takes the layer's form within 100 s at 100 Pa, and then can't return to the gas within a second. A form that loses an H to a metal, or an acidic one to a bare metallic nitride's N or a metal's adsorbed O (whose hop to the metal is assumed), stays instead unless it's over 0.2 eV uphill in free energy, with that H adsorbed or gone as H₂ at 0.1 Pa, and always where we lack the H's energy. The layer is then taken to be complete, unless heat removes one of its molecules, or takes one over the top of a scission on a metal (other than a β hydrogen's), within a second, which may only thin it, and the precursor then has no rate. Nor has it where a form that wouldn't last crosses such a top, or loses one of two fragments other than H, sooner than it returns to the gas. Otherwise, where no form stays the surface is taken to be clean, though a few molecules may still break there, and where only another form does, whose layer wasn't calculated, the precursor has no rate. A layer is full by our own cut-off on what a further molecule gains, and a missing molecule's site is as it was before the inhibitor came. Further bonds, cross-links and reactions of a molecule's leftover ligands are left out, and only a few sorts of loss were searched. A form that has given off a by-product is assumed not to return, though on a hydroxylated oxide it might, by taking a neighbouring OH's proton.", "the_inhibitor's_fate": {"Ru(0001)": {"note": "These leave out a possible way of decomposing, which wasn't searched.", "r²SCAN+rVV10": ["thins or decomposes", "thins or decomposes", "thins or decomposes"], "rev-vdW-DF2": ["thins or decomposes", "thins or decomposes", "thins or decomposes"], "optB88-vdW": ["thins or decomposes", "thins or decomposes", "thins or decomposes"]}, "HfO₂": {"r²SCAN+rVV10": ["stays", "stays", "stays"], "rev-vdW-DF2": ["stays", "stays", "stays"], "optB88-vdW": ["stays", "stays", "stays"], "HSE06-D3(BJ)": ["stays", "stays", "stays"], "ωB97M-V": ["stays", "stays", "stays"]}}, "log10_of_the_precursor's_uptake_on_Ru(0001)_over_that_on_HfO₂": {"without the inhibitor": {"r²SCAN+rVV10": [1.8, 2.7, 3.3], "rev-vdW-DF2": [3.8, 4.3, 4.7], "optB88-vdW": ["0.0 to 1.5", 2.5, 3.1], "spread": [3.8, 1.8, 1.6]}}, "at_250_C": {"the inhibitor": "By r²SCAN+rVV10, on Ru(0001) the inhibitor thins or decomposes, and on HfO₂ it stays. On Ru(0001) heat breaks up a better-held molecule of the layer in very roughly 10^-11 s (C₆H₁₇N₂Si* → CH₂* + C₅H₁₅N₂Si*, -0.6 eV), though its fragments may rejoin. What that leaves can differ from the calculated gap. On Ru(0001) H₂O removes a better-held molecule of the layer in about 10^1 s (C₆H₁₇N₂Si* + H₂O → SiMe₂(NMe₂)₂ + OH*, +0.8 eV), which may only thin it, as it's crowded. What that leaves can differ from the calculated gap. On HfO₂ H₂O removes a better-held molecule of the layer in about 10^1 s (C₄H₁₂NOSi* + H₂O → C₄H₁₃NOSi + OH*, +1.0 eV). What that leaves can differ from the calculated gap. On HfO₂ one more molecule would still lower the free energy, by about 0.7 eV, so a real layer may be denser, and may block better. On HfO₂ each of its molecules keeps a reactive group on its Si, whose further reactions are left out. The film's own surface is like HfO₂, so in this model further doses of the inhibitor would fare on the film as they do there.", "without the inhibitor": "By r²SCAN+rVV10, on Ru(0001) the precursor binds by 2.0 eV and stays, and is assumed to be taken up at every collision, which is an upper limit, as any barrier on its way in is left out. On HfO₂ the precursor is taken up by reacting (O–H* + HfCp₂Me₂ → O–Hf(C₅H₅)₂Me* + CH₄), at about 10^1 s⁻¹. Its calculated uptake is at least tenfold faster on Ru(0001) by all 3 methods. It's over 1 s⁻¹ on both by r²SCAN+rVV10 and optB88-vdW."}}, "run_times": {"about": "Measured hours of all the calculations that this pair draws on, most of which other records share. A card is a GPU.", "programs": ["dft", "dft", "PET-MAD-S 1.6.0", "simple-dftd3 1.7"], "r²SCAN+rVV10": {"core_hours": 2372.9, "card_hours": 0.21}, "rev-vdW-DF2": {"core_hours": 241.41}, "optB88-vdW": {"core_hours": 242.3}, "HSE06-D3(BJ)": {"core_hours": 82.98, "card_hours": 0.32}, "ωB97M-V": {"core_hours": 510.4, "card_hours": 0.62}, "searches, and other runs": {"core_hours": 873.63, "card_hours": 0.42}}}